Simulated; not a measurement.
{"formula": "Cu2CrS4", "space_group": "P-42m", "property": "dielectric response", "method": {"name": "r²SCAN perturbation theory for the field, and r²SCAN+rVV10 finite displacements for the vibrations, at 0 K", "program": "dft", "known_error": "In our tests against measurements, in r²SCAN, electronic permittivities over 5, in transition metals' compounds, were typically 16% too high (12 crystals), and static ones under 20 in those compounds were 13% off (10, mostly measured at room temperature)."}, "notes": ["In our tests on crystals that have gaps under 1.5 eV and no Pb or Bi, the electronic permittivity was up to 40% off.", "Our six compounds of Cu had electronic permittivities 15 to 38% too high.", "The indices and the reflectance, at normal incidence, hold well below the gap and above the vibrations, and the polarisability is by Clausius and Mossotti's relation. A single permittivity is a mean over directions, and the single index and the reflectance follow from the mean electronic permittivity. The principal indices are listed lowest first, and the birefringence is their spread.", "Tensors have x along a and y in the plane of a and b, and a Born tensor is that of the atom at its site's listed position, with a row for each direction of the field.", "The listed frequencies are harmonic, at Γ and transverse, with each degenerate set given once. Stability away from Γ wasn't calculated.", "The static permittivity is for a cell that keeps its shape, so it leaves out any part from a piezoelectric strain.", "The remaining notes are on the crystal's structure and ground state.", "r²SCAN+rVV10 puts Cu's and Ag's filled d levels too high, so such a compound's gap is typically 0.6 to 1.1 eV too narrow, and can close."], "caution": "Some of these results are doubtful; see the notes after them.", "values": {"static_permittivity": 8.49, "electronic_permittivity": 7.89, "ionic_permittivity": 0.6, "refractive_index": 2.81, "principal_refractive_indices": [2.454, 2.971, 2.971], "birefringence": 0.517, "reflectance_below_the_gap": 0.226, "electronic_polarisability_Å3_per_formula_unit": 23.1, "static_permittivity_tensor": [[9.44, 0, 0], [0, 9.44, 0], [0, 0, 6.58]], "electronic_permittivity_tensor": [[8.83, 0, 0], [0, 8.83, 0], [0, 0, 6.02]], "born_charges_e": [{"site": "Cu", "mean": -0.02, "tensor": [[-0.53, 0, 0], [0, 0.25, 0], [0, 0, 0.23]]}, {"site": "Cr", "mean": 1.46, "tensor": [[1.7, 0, 0], [0, 1.7, 0], [0, 0, 0.98]]}, {"site": "S", "mean": -0.36, "tensor": [[-0.36, -0.72, -1.06], [-0.72, -0.36, -1.06], [-0.63, -0.63, -0.36]]}], "infrared_active_frequencies_cm-1": [106, 161, 214, 241, 250, 319, 480, 481], "permittivity_that_each_adds": [0.02, 0.11, 0.01, 0.03, 0.06, 0.1, 0.05, 0.23], "other_optical_frequencies_cm-1": [97, 249, 296, 337, 426], "highest_polar_longitudinal_frequency_cm-1": 491}, "structure": {"cell": {"a": 5.207, "c": 5.124}, "sites": [["Cu", "2e", 0.5, 0, 0], ["Cr", "1a", 0, 0, 0], ["S", "4n", 0.2301, 0.2301, 0.2503]], "relaxed_in": "r²SCAN+rVV10", "starting_structure": "a calculated one, made by putting other elements into a structure from the Materials Project or the Crystallography Open Database and relaxing it with the learned potential PET-OMat"}, "ground_state": {"method": "r²SCAN+rVV10", "program": "dft", "energy_above_hull_meV_per_atom": 153, "magnetic_order": "none"}, "notes_on_the_results": {"notes": ["The least direct gap is only 0.55 eV in r²SCAN+rVV10, whose gaps are usually too narrow, so the electronic permittivity and the figures that grow with it may be too large. In our tests r²SCAN's ε∞ was 7% above measurement in GaAs, but 29% in Cu₂O, whose band edge has d states.", "Of the 0.60 that the ions add to the mean permittivity, 0.23 comes from the vibration at 481 cm⁻¹ (kinetic energy 53% Cr and 44% S), 0.11 from that at 161 cm⁻¹ (45% S, 35% Cr and 20% Cu) and 0.10 from that at 319 cm⁻¹ (81% S and 12% Cu). The polar vibrations' mean frequency, weighted by what each adds and taken over inverse squares, is 271 cm⁻¹. That leaves out those under 161 cm⁻¹, which together add only 0.02.", "The lowest optical vibration's kinetic energy is 79% Cu and 21% S, and the highest one's 53% Cr and 44% S.", "The remaining notes are on the crystal's structure and ground state.", "Another structure of this formula, one built by analogy with a form of Cu₂WS₄, in space group I-42m, lies 7 meV per atom below the crystal."]}, "run_times": {"this_property": ["r²SCAN+rVV10 finite-difference Γ-point phonons with their ground state (7 atoms, 250 k-points): 69 s on 16 vCPUs (Intel Xeon).", "r²SCAN DFPT permittivity and Born charges with their ground state (7 atoms, 250 k-points, further k-points of its own for the field's response): 45 s on 4 vCPUs (Intel Xeon 6975P-C).", "Together these used 21 vCPU-minutes."]}}